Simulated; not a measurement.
{"series": "A free film of a compound in the phase monoclinic (P2₁/c) with (111) faces, 5 layers of cations thick, at its crystal's own lattice, with 5 × (H2O taken up) on each face of the cell", "what_changes": "the compound", "about": "These values are gathered from the members' own records, and the series may have further members that aren't given here. A pair of members is compared in the methods that have both. The methods disagree on it if two put it in opposite orders, each by more than any stated margin, and it's otherwise too close to tell if one is within that margin. Signs are counted likewise. A percentage is null where the mean size is within the margin. Agreement between methods doesn't show that they're right.", "quantities": [{"quantity": "the mean surface energy of its two faces, against free H2O at 0 K, in J/m²", "methods_and_checks": ["Single points, in VASP unless another code is named, on r²SCAN+rVV10 structures that the learned potential PET-MAD searched, at 0 K with static nuclei. One-shot HSE06 is HSE06's energy and levels on r²SCAN+rVV10's orbitals, without self-consistency. r²SCAN+rVV10's adsorption energies of water, with no vibrations, against 10 heats measured on oxides' powders: 39% off on average (our mark is 25%), and 10 are too large in size; the changes between them are 59% off (mark 50%), and 26 of 33 go the right way. This missed our marks. r²SCAN+rVV10's adsorption energies of water and ammonia, with no vibrations, against 6 from thermal desorption off single faces of TiO2 and MgO: 24% off on average (our mark is 25%), and 5 are too large in size; the changes between them are 40% off (mark 50%), and 6 of 6 go the right way. This met our marks. r²SCAN+rVV10's surface energies with water, against 7 measured on powders: 62% off on average (our mark is 25%), and 0 are too large in size; the changes between them are 92% off (mark 50%), and 13 of 17 go the right way. This missed our marks. A search with twice the effort, from another seed, found a lower form, by over 0.02 J/m², in 3 of 34 films with an ending or moved ions that keep their phase. The largest gain was 0.09 J/m², or 8% of their mean surface energy. The records give the forms so found, but a film with no such start may have missed as much."], "members": [{"member": "HfO2", "note": "Some of its molecules are on no cation, and its levels depend on how those are turned, so they aren't compared.", "r²SCAN+rVV10": -0.436, "r²SCAN": -0.437, "PBEsol": -0.538, "LDA": -0.967, "one-shot HSE06": -0.282}, {"member": "ZrO2", "note": "Some of its molecules are on no cation, and its levels depend on how those are turned, so they aren't compared.", "r²SCAN+rVV10": -0.441, "r²SCAN": -0.438, "PBEsol": -0.528, "LDA": -0.939, "one-shot HSE06": -0.29}, {"member": "Hf0.5Zr0.5O2", "note": "Some of its molecules are on no cation, and its levels depend on how those are turned, so they aren't compared.", "r²SCAN+rVV10": -0.439, "r²SCAN": -0.438, "PBEsol": -0.533, "LDA": -0.952, "one-shot HSE06": -0.286}], "agreement": {"margin": 0.02, "all methods": {"on_each_member's_sign": {"agree": 3, "disagree": 0}, "on_each_pair's_order": {"agree": 0, "disagree": 0, "too_close_to_tell": 3}}, "r²SCAN against r²SCAN+rVV10": {"on_each_member's_sign": {"agree": 3, "disagree": 0}, "on_each_pair's_order": {"agree": 0, "disagree": 0, "too_close_to_tell": 3}, "mean_difference": 0.001, "mean_absolute_difference_as_percent_of_the_mean_size": 0.4, "mean_absolute_difference_in_changes_between_members_as_percent_of_their_mean_size": null}, "PBEsol against r²SCAN+rVV10": {"on_each_member's_sign": {"agree": 3, "disagree": 0}, "on_each_pair's_order": {"agree": 0, "disagree": 0, "too_close_to_tell": 3}, "mean_difference": -0.0943, "mean_absolute_difference_as_percent_of_the_mean_size": 21.5, "mean_absolute_difference_in_changes_between_members_as_percent_of_their_mean_size": null}, "LDA against r²SCAN+rVV10": {"on_each_member's_sign": {"agree": 3, "disagree": 0}, "on_each_pair's_order": {"agree": 0, "disagree": 0, "too_close_to_tell": 3}, "mean_difference": -0.514, "mean_absolute_difference_as_percent_of_the_mean_size": 117.2, "mean_absolute_difference_in_changes_between_members_as_percent_of_their_mean_size": null}, "one-shot HSE06 against r²SCAN+rVV10": {"on_each_member's_sign": {"agree": 3, "disagree": 0}, "on_each_pair's_order": {"agree": 0, "disagree": 0, "too_close_to_tell": 3}, "mean_difference": 0.153, "mean_absolute_difference_as_percent_of_the_mean_size": 34.8, "mean_absolute_difference_in_changes_between_members_as_percent_of_their_mean_size": null}}}, {"quantity": "the film's energy over the compound's usual crystal, against free H2O at 0 K, in meV per cation", "methods_and_checks": ["Single points, in VASP unless another code is named, on r²SCAN+rVV10 structures that the learned potential PET-MAD searched, at 0 K with static nuclei. One-shot HSE06 is HSE06's energy and levels on r²SCAN+rVV10's orbitals, without self-consistency. r²SCAN+rVV10's adsorption energies of water, with no vibrations, against 10 heats measured on oxides' powders: 39% off on average (our mark is 25%), and 10 are too large in size; the changes between them are 59% off (mark 50%), and 26 of 33 go the right way. This missed our marks. r²SCAN+rVV10's adsorption energies of water and ammonia, with no vibrations, against 6 from thermal desorption off single faces of TiO2 and MgO: 24% off on average (our mark is 25%), and 5 are too large in size; the changes between them are 40% off (mark 50%), and 6 of 6 go the right way. This met our marks. r²SCAN+rVV10's surface energies with water, against 7 measured on powders: 62% off on average (our mark is 25%), and 0 are too large in size; the changes between them are 92% off (mark 50%), and 13 of 17 go the right way. This missed our marks. A search with twice the effort, from another seed, found a lower form, by over 0.02 J/m², in 3 of 34 films with an ending or moved ions that keep their phase. The largest gain was 0.09 J/m², or 8% of their mean surface energy. The records give the forms so found, but a film with no such start may have missed as much."], "members": [{"member": "HfO2", "note": "Some of its molecules are on no cation, and its levels depend on how those are turned, so they aren't compared.", "r²SCAN+rVV10": -132.3, "r²SCAN": -132.5, "PBEsol": -163.2, "LDA": -293.2, "one-shot HSE06": -85.6}, {"member": "ZrO2", "note": "Some of its molecules are on no cation, and its levels depend on how those are turned, so they aren't compared.", "r²SCAN+rVV10": -135.9, "r²SCAN": -135.0, "PBEsol": -162.9, "LDA": -289.5, "one-shot HSE06": -89.4}, {"member": "Hf0.5Zr0.5O2", "note": "Some of its molecules are on no cation, and its levels depend on how those are turned, so they aren't compared.", "r²SCAN+rVV10": -134.3, "r²SCAN": -133.9, "PBEsol": -163.0, "LDA": -291.1, "one-shot HSE06": -87.3}], "agreement": {"margin": 3.0, "all methods": {"on_each_member's_sign": {"agree": 3, "disagree": 0}, "on_each_pair's_order": {"agree": 0, "disagree": 1, "too_close_to_tell": 2}}, "r²SCAN against r²SCAN+rVV10": {"on_each_member's_sign": {"agree": 3, "disagree": 0}, "on_each_pair's_order": {"agree": 0, "disagree": 0, "too_close_to_tell": 3}, "mean_difference": 0.367, "mean_absolute_difference_as_percent_of_the_mean_size": 0.4, "mean_absolute_difference_in_changes_between_members_as_percent_of_their_mean_size": null}, "PBEsol against r²SCAN+rVV10": {"on_each_member's_sign": {"agree": 3, "disagree": 0}, "on_each_pair's_order": {"agree": 0, "disagree": 0, "too_close_to_tell": 3}, "mean_difference": -28.9, "mean_absolute_difference_as_percent_of_the_mean_size": 21.5, "mean_absolute_difference_in_changes_between_members_as_percent_of_their_mean_size": null}, "LDA against r²SCAN+rVV10": {"on_each_member's_sign": {"agree": 3, "disagree": 0}, "on_each_pair's_order": {"agree": 0, "disagree": 1, "too_close_to_tell": 2}, "mean_difference": -157.0, "mean_absolute_difference_as_percent_of_the_mean_size": 117.1, "mean_absolute_difference_in_changes_between_members_as_percent_of_their_mean_size": null}, "one-shot HSE06 against r²SCAN+rVV10": {"on_each_member's_sign": {"agree": 3, "disagree": 0}, "on_each_pair's_order": {"agree": 1, "disagree": 0, "too_close_to_tell": 2}, "mean_difference": 46.7, "mean_absolute_difference_as_percent_of_the_mean_size": 34.8, "mean_absolute_difference_in_changes_between_members_as_percent_of_their_mean_size": null}}}, {"quantity": "the energy of the change from the bare film, against free H2O at 0 K, in eV for each (H2O taken up)", "methods_and_checks": ["Single points, in VASP unless another code is named, on r²SCAN+rVV10 structures that the learned potential PET-MAD searched, at 0 K with static nuclei. One-shot HSE06 is HSE06's energy and levels on r²SCAN+rVV10's orbitals, without self-consistency. r²SCAN+rVV10's adsorption energies of water, with no vibrations, against 10 heats measured on oxides' powders: 39% off on average (our mark is 25%), and 10 are too large in size; the changes between them are 59% off (mark 50%), and 26 of 33 go the right way. This missed our marks. r²SCAN+rVV10's adsorption energies of water and ammonia, with no vibrations, against 6 from thermal desorption off single faces of TiO2 and MgO: 24% off on average (our mark is 25%), and 5 are too large in size; the changes between them are 40% off (mark 50%), and 6 of 6 go the right way. This met our marks. r²SCAN+rVV10's surface energies with water, against 7 measured on powders: 62% off on average (our mark is 25%), and 0 are too large in size; the changes between them are 92% off (mark 50%), and 13 of 17 go the right way. This missed our marks. A search with twice the effort, from another seed, found a lower form, by over 0.02 J/m², in 3 of 34 films with an ending or moved ions that keep their phase. The largest gain was 0.09 J/m², or 8% of their mean surface energy. The records give the forms so found, but a film with no such start may have missed as much."], "members": [{"member": "HfO2", "note": "Some of its molecules are on no cation, and its levels depend on how those are turned, so they aren't compared.", "r²SCAN+rVV10": -1.314, "r²SCAN": -1.167, "PBEsol": -1.176, "LDA": -1.584, "one-shot HSE06": -0.991}, {"member": "ZrO2", "note": "Some of its molecules are on no cation, and its levels depend on how those are turned, so they aren't compared.", "r²SCAN+rVV10": -1.237, "r²SCAN": -1.097, "PBEsol": -1.117, "LDA": -1.516, "one-shot HSE06": -0.945}, {"member": "Hf0.5Zr0.5O2", "note": "Some of its molecules are on no cation, and its levels depend on how those are turned, so they aren't compared.", "r²SCAN+rVV10": -1.274, "r²SCAN": -1.13, "PBEsol": -1.145, "LDA": -1.547, "one-shot HSE06": -0.966}], "agreement": {"margin": 0.03, "all methods": {"on_each_member's_sign": {"agree": 3, "disagree": 0}, "on_each_pair's_order": {"agree": 1, "disagree": 0, "too_close_to_tell": 2}}, "r²SCAN against r²SCAN+rVV10": {"on_each_member's_sign": {"agree": 3, "disagree": 0}, "on_each_pair's_order": {"agree": 3, "disagree": 0}, "mean_difference": 0.144, "mean_absolute_difference_as_percent_of_the_mean_size": 11.3, "mean_absolute_difference_in_changes_between_members_as_percent_of_their_mean_size": 9.1}, "PBEsol against r²SCAN+rVV10": {"on_each_member's_sign": {"agree": 3, "disagree": 0}, "on_each_pair's_order": {"agree": 2, "disagree": 0, "too_close_to_tell": 1}, "mean_difference": 0.129, "mean_absolute_difference_as_percent_of_the_mean_size": 10.1, "mean_absolute_difference_in_changes_between_members_as_percent_of_their_mean_size": 23.4}, "LDA against r²SCAN+rVV10": {"on_each_member's_sign": {"agree": 3, "disagree": 0}, "on_each_pair's_order": {"agree": 3, "disagree": 0}, "mean_difference": -0.274, "mean_absolute_difference_as_percent_of_the_mean_size": 21.5, "mean_absolute_difference_in_changes_between_members_as_percent_of_their_mean_size": 11.7}, "one-shot HSE06 against r²SCAN+rVV10": {"on_each_member's_sign": {"agree": 3, "disagree": 0}, "on_each_pair's_order": {"agree": 1, "disagree": 0, "too_close_to_tell": 2}, "mean_difference": 0.308, "mean_absolute_difference_as_percent_of_the_mean_size": 24.1, "mean_absolute_difference_in_changes_between_members_as_percent_of_their_mean_size": 40.3}}}, {"quantity": "the mean surface stress, in N/m", "methods_and_checks": ["Single points, in VASP unless another code is named, on r²SCAN+rVV10 structures that the learned potential PET-MAD searched, at 0 K with static nuclei. One-shot HSE06 is HSE06's energy and levels on r²SCAN+rVV10's orbitals, without self-consistency. It hasn't been checked against measurements. A search with twice the effort, from another seed, found a lower form, by over 0.02 J/m², in 3 of 34 films with an ending or moved ions that keep their phase. The largest gain was 0.09 J/m², or 8% of their mean surface energy. The records give the forms so found, but a film with no such start may have missed as much."], "members": [{"member": "HfO2", "note": "Some of its molecules are on no cation, and its levels depend on how those are turned, so they aren't compared.", "r²SCAN+rVV10": -0.44}, {"member": "ZrO2", "note": "Some of its molecules are on no cation, and its levels depend on how those are turned, so they aren't compared.", "r²SCAN+rVV10": -0.35}, {"member": "Hf0.5Zr0.5O2", "note": "Some of its molecules are on no cation, and its levels depend on how those are turned, so they aren't compared.", "r²SCAN+rVV10": -0.36}]}]}